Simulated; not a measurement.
{"formula": "Mg2MnPt9", "space_group": "P4/mmm", "property": "Bader charges", "method": {"name": "r²SCAN, with Bader's analysis of the density", "program": "our DFT code", "known_error": "In our tests on over 100 crystals, our DFT code's and VASP's mean charges of an element differed by 0.01 e in the median, and by about 0.3 e at most, in perchlorates, where our DFT code's match a calculation with all the electrons."}, "notes": ["Sites are numbered by element in the order of the structure's list, and are given only where an element's atoms differ by 0.05 e or more.", "A Bader charge is not an oxidation state: in a salt it's usually smaller, and in an alloy it also counts how the atoms share the space.", "Our own script averages the atoms' charges, and gives any maximum of the density on a bond between two like atoms of a non-metal or metalloid to those atoms.", "Electrons between the atoms, as in an electride, count as an atom's unless the density has a maximum there.", "The values leave out spin–orbit coupling.", "The remaining notes are on the crystal's structure and ground state.", "r²SCAN can give a metal moments that are too large, or that the real one lacks, and can choose the wrong order."], "caution": "The crystal's structure or ground state is in some doubt; see the notes after the results.", "structure": {"cell": {"a": 3.921, "c": 11.768}, "sites": [["Mg", "2g", 0, 0, 0.3334], ["Mn", "1a", 0, 0, 0], ["Pt", "1c", 0.5, 0.5, 0], ["Pt", "2e", 0, 0.5, 0.5], ["Pt", "2h", 0.5, 0.5, 0.3326], ["Pt", "4i", 0, 0.5, 0.1649]], "relaxed_in": "r²SCAN", "starting_structure": "a calculated one from the Alexandria database"}, "values": {"mean_charges_e": {"Mg": 1.66, "Mn": 1.13, "Pt": -0.49}, "charges_of_unlike_sites_e": {"Pt1": -0.37, "Pt2": -0.55, "Pt3": -0.56, "Pt4": -0.47}, "mean_basin_volumes_Å3": {"Mg": 4.9, "Mn": 9.5, "Pt": 18.0}}, "ground_state": {"method": "r²SCAN", "program": "our DFT code", "energy_above_hull_meV_per_atom": 0, "magnetic_order": "ferromagnetic", "kind_of_order_is_decided_in_this_method": false}, "notes_on_the_results": {"notes": ["The remaining notes are on the crystal's structure and ground state.", "The magnetic order is undecided, since the lowest states are too close to rank with confidence."]}, "run_times": {"this_property": ["Our DFT code, r²SCAN single point with Bader charges (12 atoms, 648 k-points, spin-polarised): 35 s on 16 vCPUs (AMD EPYC)."]}}